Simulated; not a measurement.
{"formula": "Y2GaGe", "space_group": "Amm2", "property": "plasma frequency and Fermi velocity", "method": {"name": "r²SCAN", "program": "The DFT code and BoltzTraP2 26.3.1", "known_error": "In our tests on 28 metals, its plasma frequencies missed the measured ones by 13% in the median and were mostly too high, most of all in the magnets Fe and FeSn, at 1.7 and 2.6 times the measured."}, "notes": ["BoltzTraP2 interpolated the bands from 480 irreducible k-points. The sums over the Fermi surface are at 300 K, without spin–orbit coupling. The plasma frequency is Drude's, unscreened. All electrons are taken to have one mean free path λ, which isn't calculated. Correlations that make electrons heavier are left out.", "These are the figures of the magnetic order that is given, and can change much with that order."], "caution": "The crystal's structure or ground state is in some doubt; see the notes after the results.", "values": {"plasma_frequency_eV": 2.51, "rms_fermi_velocity_1e5_m_per_s": 4.13, "resistivity_times_mean_free_path_1e-16_ohm_m2": 34.6, "lowest_plasma_frequency_eV": 1.02, "highest_plasma_frequency_eV": 4.0, "resistivity_times_mean_free_path_along_best_axis_1e-16_ohm_m2": 14.1, "resistivity_times_mean_free_path_along_worst_axis_1e-16_ohm_m2": 151}, "structure": {"cell": {"a": 3.985, "b": 4.312, "c": 10.806}, "sites": [["Y", "2a", 0, 0, 0], ["Y", "2b", 0.5, 0, 0.281], ["Ga", "2a", 0, 0, 0.7183], ["Ge", "2b", 0.5, 0, 0.5639]], "relaxed_in": "r²SCAN", "starting_structure": "a calculated one from the Open Quantum Materials Database"}, "ground_state": {"method": "r²SCAN", "program": "dft", "energy_above_hull_meV_per_atom": 0, "magnetic_order": "antiferromagnetic"}, "notes_on_the_results": {"notes": ["The plasma frequency is 4.00 eV along a, 1.36 along b and 1.02 along c, with a root mean square of 2.51. On their own k-mesh, these sums have 0.33 states per eV and atom at the Fermi level.", "The resistivity times λ is 14.1 × 10⁻¹⁶ Ω m² along a, 109 along b and 151 along c, with a harmonic mean of 34.6.", "The remaining notes are on the crystal's structure and ground state.", "Only some starts reach its moments, and DFT often gives such a metal moments that the real one lacks, so this one's may not be real."]}, "run_times": {"this_property": ["r²SCAN single point with band energies, 5 runs (8 atoms, 1,152 k-points, spin-polarised): from 30 s (bands at 82 k-points) to 42 s (bands at 480 k-points) on 16 vCPUs (AMD EPYC), summing to 3.2 min.", "BoltzTraP2, band interpolation and Boltzmann transport, 3 runs (8 atoms, 12 bands): from 3 s (82 irreducible k-points) to 5 s (480 irreducible k-points) on 4 vCPUs (AMD EPYC), summing to 12 s.", "Together these used 52 vCPU-minutes."]}}